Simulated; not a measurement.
{"formula": "Eu", "space_group": "Im-3m", "property": "sound speeds, the Debye temperature, and rough estimates of the thermal conductivity", "method": {"name": "Christoffel's equation for sound, starting from the crystal as relaxed in revPBE", "program": "dft", "run_in": "revPBE", "by_quantity": ["Debye temperature, longitudinal speed of sound, transverse speed of sound: revPBE, from the elastic constants"], "in_general": "The elastic constants, from strained cells in the ground state's own method, give the speeds and the Debye temperature. Cahill's model gives the conductivity of a glass, and Slack's formula a rough one for the crystal, with no scattering calculated and the anharmonicity guessed from Poisson's ratio. In our test on 51 measured crystals, with r²SCAN's elastic constants, Slack's was typically off by a factor of 2.6, either way. The ground state's own program gives the stresses. Our own scripts fit the elastic constants to them, and apply the published formulas."}, "structure": {"cell": {"a": 4.484}, "sites": [["Eu", "2a", 0, 0, 0]], "relaxed_in": "revPBE", "starting_structure": "a measured one from the Crystallography Open Database"}, "values": {"longitudinal_sound_speed_of_a_polycrystal_in_km/s": 2.03, "shear_sound_speed_of_a_polycrystal_in_km/s": 1.16, "Debye_mean_of_the_sound_speeds_in_km/s": 1.17, "highest_sound_speed_in_any_direction_in_km/s": 2.52, "lowest_sound_speed_in_any_direction_in_km/s": 0.59, "acoustic_impedance_of_a_polycrystal_in_MRayl": 11.4, "Debye_temperature_from_the_elastic_constants_in_K": 98, "least_lattice_thermal_conductivity_at_300_K_by_Cahill's_model_in_W/(m_K)": 0.19, "lattice_thermal_conductivity_at_300_K_by_Slack's_formula_in_W/(m_K)": null}, "notes_on_the_results": {"notes": ["Sound, from the elastic constants by the DFT code's revPBE: in a polycrystal 2.03 km/s lengthwise and 1.16 in shear, from a bulk modulus of 13.0 GPa, a shear modulus of 7.6 GPa and a density of 5.60 g/cm³. Its acoustic impedance is 11.4 MRayl.", "The three waves' speeds in km/s are 1.74, 1.74 and 1.67 along a. Over all directions they range from 0.59 to 2.52.", "Debye temperature: 98 K, from a mean speed of 1.17 km/s, which is over the single crystal's directions and weights the slowest waves most.", "Cahill's model gives 0.19 W/(m K) at 300 K for the conductivity that its lattice would have as a glass, which is roughly the least that it could have.", "In revPBE it is a metal, whose electrons carry and scatter heat, so Slack's estimate is left out."]}, "run_times": {"this_calculation": ["revPBE relaxation in a fixed cell for the elastic constants, 7 runs (4 atoms, 2,166 k-points, spin-polarised): from 47 s (3 steps) to 4.3 min (4 steps) on 16 vCPUs, summing to 17 min."]}}